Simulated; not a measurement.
{"formula": "InS", "space_group": "Pnnm", "property": "surface energy and band edges", "of": {"face": "(1 1 0)", "termination": "S, with S at 0.36 Å and In at 0.62 Å beneath it as cut"}, "method": {"name": "r²SCAN on a slab, with HSE06 for the band edges that are marked so", "program": "dft", "known_error": "In our tests on ten faces, ionisation energies were on average 0.4 eV off in HSE06 and 0.8 in r²SCAN, and up to 1.1 and 1.7 too low (MgO), and seven faces' affinities 0.3 and 0.4 eV off on average, and up to 0.9 and 1.2; the surface energy is untested."}, "notes": ["The band edges are the crystal's own, and leave out the face's states in the gap.", "The cut breaks 8.7 In–S (2.56 Å) bonds per nm², for the two new faces together.", "The slab is bare and stoichiometric. A learned potential (PET-OMat) chose its cut and starting positions, from which r²SCAN relaxed it, with its middle held. A reconstruction may have been missed.", "The remaining notes are on the crystal's structure and ground state.", "The gap in r²SCAN is typically 20 to 30% too narrow, by our tests."], "caution": "Some of these results are doubtful; see the notes after them.", "structure": {"cell": {"a": 4.706, "b": 10.657, "c": 3.964}, "sites": [["In", "4g", 0.124, 0.1194, 0], ["S", "4g", 0.0419, 0.6552, 0]], "relaxed_in": "r²SCAN", "starting_structure": "a measured one from the Crystallography Open Database", "slab": {"atoms": 40, "thickness_A": 21.5, "surface_cell": {"a": 3.96, "b": 11.65, "gamma": 90.0}}}, "values": {"surface_energy_J_per_m2": 0.5, "ionisation_energy_eV": 6.02, "electron_affinity_eV": 4.23, "ionisation_energy_hse06_eV": 6.24, "electron_affinity_hse06_eV": 4.04, "gap_at_face_eV": 1.69, "filled_surface_states_above_valence_top_eV": 0.1, "tensile_surface_stress_averaged_over_directions_N_per_m": -0.3, "outer_atoms_move_out_from_slab_middle_A": {"S": -0.92}}, "ground_state": {"method": "r²SCAN", "program": "dft", "energy_above_hull_meV_per_atom": 0, "magnetic_order": "none"}, "notes_on_the_results": {"notes": ["Relaxing forms new In–S bonds of 2.67 Å in place of severed ones.", "It moves In atoms by up to 1.3 Å, so the values are of a face that has rearranged, and may no longer end as it was cut.", "The gap at the face isn't converged with thickness: a thinner slab's is at most 1.37 eV.", "Another cut of this face, which the learned potential puts about as low or lower, wasn't calculated to the end or failed a check.", "The remaining notes are on the crystal's structure and ground state.", "Its volume ends 7% larger than in the measured structure from which it began, which is beyond the usual error."]}, "run_times": {"this_property": ["The learned potential PET-OMat, screening and relaxations of candidate slabs, 3 runs (at most 128 atoms): from 29 s (1 face) to 4.8 min (13 faces) on 16 vCPUs, summing to 6.1 min.", "r²SCAN relaxation in a fixed cell, 6 runs (cell with vacuum): from 22 s (24 atoms, 20 k-points, 3 steps) to 2.1 min (24 atoms, 10 k-points, 6 steps) on 16 vCPUs, summing to 8.6 min.", "r²SCAN single point, 10 runs: from 7 s (8 atoms, 90 k-points) to 77 s (24 atoms, 12 k-points, cell with vacuum) on 4 vCPUs, summing to 5.8 min.", "r²SCAN single point (40 atoms, 12 k-points, cell with vacuum): 21 s on 16 vCPUs (AMD EPYC).", "r²SCAN single point with band energies, 2 runs (cell with vacuum): 39 s (40 atoms, 12 k-points, bands at 21 k-points) and 83 s (24 atoms, 30 k-points, bands at 33 k-points) on 16 vCPUs (AMD EPYC).", "r²SCAN single point with band energies, 2 runs (8 atoms, bands at 1 k-point): 7 s (64 k-points) and 7 s (36 k-points) on 4 vCPUs (Intel Xeon).", "HSE06 single point with band energies (8 atoms, 64 k-points, bands at 6 k-points): 86 s on 16 vCPUs (Intel Xeon).", "HSE06 single point, 2 runs (cell with vacuum): 1.9 min (16 atoms, 12 k-points) and 10 min (24 atoms, 8 k-points) on 16 vCPUs.", "Together these used 8.6 vCPU-hours.", "These runs were for 4 cuts of its faces together."]}}